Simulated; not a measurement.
{"formula": "ZrNiAl3", "space_group": "P2_1/m", "property": "relaxed structure and formation energy", "method": {"name": "r²SCAN", "program": "dft", "known_error": "On alloys and other crystals with few anions or none in our tests, it missed measured formation enthalpies by 0.05 eV per atom and volumes by 1.5% on average. Its competing phases and elements may have used any of our builds. Put on one zero, their energies agreed within 0.13 meV per atom in nine of ten, but about one magnetic run in fifty ended in another state."}, "notes": ["A learned potential took the relaxation's first steps, and DFT finished it. No distortion of lower symmetry was looked for, except any that an order of spins or orbitals brings, so the crystal may be unstable against one.", "The hull is built from a list of measured and predicted phases of these elements, in the same method. Most of those were relaxed by a learned potential and then loosely by DFT, which in a few left the potential's cell as it was.", "In our tests the cohesive energies of 22 transition metals missed by 0.4 eV per atom on average, and a compound carries its elements' errors in proportion.", "The states at the Fermi level are averaged over about 0.1 eV.", "A label such as Al1 counts that element's sites, in the structure's order.", "The formation energy is relative to ω-Zr (lower in r²SCAN than its usual form), ferromagnetic fcc Ni and fcc Al."], "values": {"formation_energy_eV_per_atom": -0.582, "energy_above_hull_meV_per_atom": 66, "cohesive_energy_eV_per_atom": 4.81, "band_gap_eV": 0.0, "states_at_fermi_level_per_eV_per_atom": 0.44, "unenhanced_sommerfeld_coefficient_mJ_per_K2_per_mol_of_atoms": 1.03, "density_g_per_cm3": 4.85, "volume_Å3_per_atom": 15.81, "magnetic_order": "none", "dimensions_of_bonding": 3, "is_polar": false, "nearest_neighbours_Å": {"Ni–Al": 2.32, "Zr–Al": 2.88}, "neighbours": {"Zr": "11 Al at 2.88 to 3.39 Å, 2 Ni at 2.98 Å and 2 Zr at 3.49 Å", "Ni": "7 Al at 2.32 to 2.45 Å and 2 Zr at 2.98 Å", "Al1": "3 Ni (1 at 2.35 and 2 at 2.45 Å), 5 Al (1 at 2.58, 2 at 2.81 and 2 at 2.95 Å) and 4 Zr (2 at 2.88, 1 at 3.24 and 1 at 3.27 Å)", "Al2": "3 Ni (1 at 2.33 and 2 at 2.43 Å), 6 Al at 2.58 to 2.94 Å and 3 Zr (2 at 2.95 and 1 at 3.12 Å)", "Al3": "1 Ni at 2.32 Å, 7 Al at 2.71 to 2.94 Å and 4 Zr (2 at 3.00, 1 at 3.23 and 1 at 3.39 Å) [distorted cuboctahedron]"}, "shortest_distances_of_other_pairs_Å": {"Ni–Ni": 3.79}, "lowest_mixture_of_other_formulas": [{"formula": "Zr6Ni7Al16", "space_group": "Fm-3m", "share_of_atoms": 0.446, "formation_energy_eV_per_atom": -0.683, "structure_is_from": "the Materials Project"}, {"formula": "ZrAl2", "space_group": "P6_3/mmc", "share_of_atoms": 0.323, "formation_energy_eV_per_atom": -0.607, "structure_is_from": "the Materials Project"}, {"formula": "Ni2Al3", "space_group": "P-3m1", "share_of_atoms": 0.231, "formation_energy_eV_per_atom": -0.64, "structure_is_from": "the Materials Project"}], "energy_above_that_mixture_meV_per_atom": 66}, "structure": {"cell": {"a": 6.456, "b": 3.928, "c": 6.435, "beta": 104.36}, "sites": [["Zr", "2e", 0.1726, 0.25, 0.1916], ["Ni", "2e", 0.7411, 0.25, 0.4486], ["Al", "2e", 0.0905, 0.25, 0.6688], ["Al", "2e", 0.4846, 0.25, 0.648], ["Al", "2e", 0.6568, 0.25, 0.0768]], "relaxed_in": "r²SCAN", "before_relaxation": {"source": "a calculated one from the Alexandria database", "space_group": "P2_1/m", "cell": {"a": 6.47, "b": 3.966, "c": 6.475, "beta": 104.34}, "sites": [["Zr", "2e", 0.1723, 0.25, 0.191], ["Ni", "2e", 0.742, 0.25, 0.4463], ["Al", "2e", 0.0905, 0.25, 0.6733], ["Al", "2e", 0.4856, 0.25, 0.6479], ["Al", "2e", 0.658, 0.25, 0.0738]]}}, "notes_on_the_results": {"notes": ["Another structure of this formula, one from Alexandria in space group Pnma, lies 22 meV per atom below the crystal. That structure has a formation energy of −0.604 eV per atom and 15.8 Å³ per atom, and is listed with 20 atoms in its primitive cell. On its own mesh of k-points, that structure's gap is zero in r²SCAN.", "No lower state came from starting with parallel or opposed spins."]}, "run_times": {"relaxation_and_ground_state": ["The learned potential PET-OMat, first guess at the structure, which DFT may not use (10 atoms): 8 s on 4 vCPUs (AMD EPYC).", "r²SCAN single point, 3 runs (10 atoms): from 9 s (54 k-points, spin-polarised) to 17 s (210 k-points, light settings) on 4 vCPUs (Intel Xeon), summing to 37 s.", "r²SCAN single point, 9 runs: from 6 s (10 atoms, 210 k-points, spin-polarised, light settings) to 24 s (20 atoms, 112 k-points, spin-polarised, light settings) on 16 vCPUs (Intel Xeon), summing to 2.2 min.", "r²SCAN relaxation, 2 runs (10 atoms): 15 s (560 k-points, 4 steps) and 24 s (240 k-points, 6 steps) on 16 vCPUs (Intel Xeon).", "r²SCAN single point with band energies (10 atoms, 288 k-points, bands at 388 k-points): 10 s on 16 vCPUs (Intel Xeon).", "Together these used 51 vCPU-minutes."]}}